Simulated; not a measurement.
{"step": "(Cp)* + O* → cyclo[CCHCHCHCH]* + OH*", "abbreviations": {"Cp": "cyclopentadienyl, C5H5"}, "face": "Rh(211)", "about": "Part of a network of reactions for the thermal atomic layer deposition of Rh on itself. The slab was cut from the crystal at rev-vdW-DF2's lattice (a = 3.811 Å), and is 8.4 Å thick, with its lowest 50% of atoms held. It has (111) terraces three atoms wide, between (100) steps. In rev-vdW-DF2's tests of this slab with Cl, CO and an adatom, a finer k-mesh than the energies' moved an energy of adsorption by up to 0.02 eV (1.3%), a wider cell (where the site was the same) by 0.006 eV (0.4%), and more held layers by 0.03 eV (1.7%), where the percentages are of those energies' mean size. The clean slab has no moment in rev-vdW-DF2, but r²SCAN+rVV10 has a magnetic state that is 2 meV an atom lower, which isn't used.", "method": "Plane-wave PAW DFT in our DFT code. rev-vdW-DF2 made the structures and vibrations, from starts that learned potentials proposed, and r²SCAN+rVV10, optB88-vdW and RPBE are single points on those structures. optB88-vdW is close kin to rev-vdW-DF2, so their agreement shows little, and RPBE has no dispersion, so it binds large fragments too weakly. A star marks what is adsorbed. Each fragment is alone in its cell on a clean face, where a film that grows is crowded and rough. Energies are electronic, with no zero-point energy unless they say so. The slab is Rh72, with its lowest 36 atoms held, in a cell of 1.07 nm² by 25 Å, with a dipole correction. Its k-mesh is 2×2 shifted for structures and 3×3 for energies, which are extrapolated from a Gaussian smearing of 0.2 eV. Each energy had a search for lower electronic states. rev-vdW-DF2's also tested for a magnet, and the other methods have spin only where it found one. Wavenumbers are with the slab held still, so by the reduced mass the stretch of a bond to one of its atoms is too low, by up to about half where that atom is much the lighter. Reactants and products are each at their lowest found, and apart, from runs that aren't among those timed here. Atoms count as bonded within 1.22 times the sum of their covalent radii plus 0.1 Å, and hollows of different stacking aren't told apart.", "search": "The learned potential PET-MAD began 18 scans and 40 guesses with the bonds half made, and refined the lowest, which it also tried at 24 other places. Another learned potential climbed from 32 copies of the lowest tops. DFT tried 2 of the lowest paths, and a lower one may exist. Moves between sites and conformers are taken to be faster than the step. One calculator jumped between all these structures, which is the likely cause of any warning on its trajectory's energy.", "known_errors": ["Against 15 barriers of small molecules on Ru, Rh, Ir and NiAl, derived from measurements (three are those of functionals that match molecular beams, one of them RPBE), the mean absolute error was 0.41 eV (46% of the mean size) in rev-vdW-DF2, 0.50 (55%) in r²SCAN+rVV10, 0.35 (39%) in optB88-vdW and 0.16 (18%) in RPBE. On average rev-vdW-DF2 put the 7 from the gas 0.56 eV (77%) too low, the 5 splittings on the surface 0.29 eV (31%) too low and the 3 recombinations 0.28 eV (22%) too high. In rev-vdW-DF2, 29 differences between them of over 0.2 eV (0.87 on average) were 58% off, and 86% had the right sign. So rev-vdW-DF2 missed our pass mark (0.2 eV and 25%, with differences under 50% off and 85% right in sign). RPBE met it. Trends between faces are barely tested. No measured case had a halogen, a precursor or a large ligand, or was on Mo or a silicide.", "A random 162 steps were searched again on PET-MAD alone, about three times as hard and from another seed. In rev-vdW-DF2 its top was over 0.1 eV lower (about 14% of a typical barrier) in 24, and that much higher in 11. Only 10 of the lower ones were converged saddles that lead to the products, and those were at most 0.5 eV lower.", "As a test of the program alone, VASP made r²SCAN+rVV10 single points on the same structures for 1099 steps of smaller fragments without spin. Its barriers differed from our DFT code's by a mean 0.004 eV (0.6% of their mean size), and by at most 0.03."], "outcome": "The top is a saddle that was converged on DFT's forces, with a negative curvature along its mode. DFT relaxations from its two sides gave the structures before and after it. Those could stop at 0.05 eV/Å, so either may be a shelf and no true minimum.", "top_above_the_reactants_eV": {"rev-vdW-DF2": 1.24, "r²SCAN+rVV10": 1.21, "optB88-vdW": 1.33, "RPBE": 1.58, "range": "0.37 eV, 28% of their mean size (0.12 eV without RPBE)"}, "reaction_energy_eV": {"rev-vdW-DF2": 0.01, "r²SCAN+rVV10": -0.21, "optB88-vdW": 0.12, "RPBE": 0.39, "range": "0.60 eV, 329% of their mean size (0.33 eV without RPBE)", "signs": "differ"}, "rates": {"about": "By transition-state theory, at kT/h over the highest in free energy of the top and the two sides, with no tunnelling, diffusion or count of equivalent paths. Where two fragments meet, a constant is per site, and is to be multiplied by both coverages. The adsorbate's atoms vibrate harmonically on a rigid slab, with imaginary modes and those under 50 cm⁻¹ raised to that, which understates the entropy of what is loosely bound.", "°C": [200, 300, 400], "forward": {"rev-vdW-DF2_zero_point_change_to_the_top_eV": -0.17, "rev-vdW-DF2_prefactor_over_the_top_at_300_°C_per_s": "4.1e+12", "log10_rate_constant_per_s": {"rev-vdW-DF2": [1.2, 3.2, 4.7], "r²SCAN+rVV10": [1.5, 3.5, 4.9], "optB88-vdW": [0.2, 2.4, 4.0], "RPBE": [-2.4, 0.2, 2.1], "range": [3.9, 3.3, 2.8], "range_without_RPBE": [1.3, 1.1, 0.9]}}, "backward": {"rev-vdW-DF2_zero_point_change_to_the_top_eV": -0.12, "rev-vdW-DF2_prefactor_over_the_top_at_300_°C_per_s": "2.3e+12", "log10_rate_constant_per_s": {"rev-vdW-DF2": [0.6, 2.6, 4.1], "r²SCAN+rVV10": [-1.4, 1.0, 2.7], "optB88-vdW": [0.8, 2.8, 4.2], "RPBE": [1.1, 3.1, 4.4], "range": [2.5, 2.1, 1.7], "range_without_RPBE": [2.2, 1.8, 1.5]}}}, "in_rev-vdW-DF2": {"apart": {"(Cp)*": "C to 1 Rh (×5)", "O*": "O to 2 Rh", "cyclo[CCHCHCHCH]*": "C to 3 Rh; C to 1 Rh (×4)", "OH*": "O to 2 Rh"}, "along_the_path": {"before": {"eV_against_the_top_on_the_structures_mesh": -1.16, "parting_C9–H10_Å": 1.09, "forming_H10–O11_Å": 2.32, "bonded": "C to 1 Rh (×5); O to 2 Rh"}, "top": {"eV_against_the_top_on_the_structures_mesh": 0.0, "parting_C9–H10_Å": 1.45, "forming_H10–O11_Å": 1.18, "bonded": "C to 1 Rh (×4); C to 2 Rh; O to 2 Rh"}, "after": {"eV_against_the_top_on_the_structures_mesh": -0.44, "parting_C9–H10_Å": 2.62, "forming_H10–O11_Å": 0.98, "bonded": "C to 1 Rh (×4); C to 3 Rh; O to 2 Rh"}}, "at_the_top": {"bonds_to_the_slab_Å": {"C1–Rh(s)": [2.1], "C3–Rh(s)": [2.27], "C5–Rh(s)": [2.27], "C7–Rh(s)": [2.11], "C9–Rh(s)": [2.26, 2.36], "O11–Rh(s)": [1.99, 2.0]}, "own_bonds_Å": {"C1–C3": 1.48, "C3–C5": 1.43, "C5–C7": 1.47, "C1–C9": 1.47, "C7–C9": 1.48, "H10–O11": 1.18}, "bader_charge_e": -0.85, "bader_charges_e": {"C1": -0.1, "C3": -0.1, "C5": -0.09, "C7": -0.09, "C9": -0.29, "O11": -0.88}, "work_function_eV": {"clean": 5.15, "with_it": 4.73}, "d_band_centre_of_the_bonded_atoms_when_clean_eV": -1.73, "largest_move_of_a_slab_atom_Å": 0.16, "wavenumbers_cm-1": "1271i 105 141 179 259 286 336 358 477 497 579 622 740 747 763 770 831 865 932 933 972 1022 1069 1105 1214 1230 1261 1297 1342 3038 3059 3075 3090", "structure_Å": "C1 0.00 0.00 1.37; H2 -0.97 0.39 1.68; C3 1.27 0.53 1.91; H4 1.31 1.36 2.62; C5 2.25 -0.51 1.84; H6 3.13 -0.57 2.48; C7 1.62 -1.70 1.24; H8 1.89 -2.71 1.56; C9 0.21 -1.37 0.90; H10 -1.01 -2.11 1.16; O11 -2.00 -2.74 1.32; Rh(s) 0.24 0.22 -0.71; Rh(s) 2.63 0.94 0.15; Rh(s) 2.41 -1.57 -0.71; Rh(s) -0.08 -2.38 -1.21; Rh(s) -3.53 -2.36 0.08; Rh(s) -1.49 -4.20 0.07"}}, "run_times": ["a search for a fragment's poses with the learned potential PET-MAD (82 atoms): 454 s on 16 vCPUs (AMD EPYC).", "a search for a step's saddles with the learned potential PET-MAD (83 atoms): 678 s on 16 vCPUs (AMD EPYC).", "rev-vdW-DF2 search for a saddle and its ends in our DFT code, with the learned potential PET-MAD choosing the steps (83 atoms): 1,827 s on 16 vCPUs (Intel Xeon).", "rev-vdW-DF2 relaxation of a slab in our DFT code (72 atoms): 34 s on 16 vCPUs (AMD EPYC).", "rev-vdW-DF2 single point on a slab in our DFT code, with a search for lower electronic states, 3 runs (72 to 83 atoms): 25 to 1,079 s each on 16 vCPUs (AMD EPYC, Intel Xeon).", "r²SCAN+rVV10 single point on a slab in our DFT code, with a search for lower electronic states, 2 runs (72 to 83 atoms): 122 to 268 s each on 16 vCPUs (AMD EPYC, Intel Xeon).", "optB88-vdW single point on a slab in our DFT code, with a search for lower electronic states, 2 runs (72 to 83 atoms): 38 to 58 s each on 16 vCPUs (AMD EPYC).", "RPBE single point on a slab in our DFT code, with a search for lower electronic states, 2 runs (72 to 83 atoms): 29 to 142 s each on 16 vCPUs (AMD EPYC, Intel Xeon).", "searches for saddles and their ends with a learned potential, and not DFT (83 atoms): 21 s on one shared H100.", "rev-vdW-DF2 force constants of an adsorbate by finite differences in our DFT code, 2 runs (83 atoms): 557 to 620 s each on 16 vCPUs (AMD EPYC)."]}